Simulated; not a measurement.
{"formula": "CuGe2As3", "space_group": "Imm2", "property": "surface energy and work function", "of": {"face": "(0 1 1)", "terminations": ["half a plane of Cu, with As at 0.47 Å beneath it as cut", "half a plane of Cu, with As at 1.12 Å beneath it as cut"]}, "method": {"name": "r²SCAN on a slab", "program": "dft", "known_error": "In our r²SCAN tests, work functions were 0.2 eV too low on average and up to 0.7 (37 faces of 16 crystals), and five elements' mean surface energies within 21% of measurement; compounds' are untested."}, "notes": ["The surface stress is rough: in our test on one face of a metal, it went from 0.8 to 1.9 N/m with the mesh and the thickness.", "The cut leaves half of one plane on each side, and a face that ends in a whole plane can have very different values.", "The cut breaks 7.7 Cu–As (2.34 to 2.37 Å) and 3.8 Ge–As (2.46 Å) bonds per nm², for the two new faces together.", "The slab's two sides differ, so its energy and stress are their means, and any pair of numbers is in the order of the terminations.", "The slab is bare and stoichiometric. A learned potential (PET-OMat) chose its cut and starting positions, from which r²SCAN relaxed it, with its middle held. A reconstruction may have been missed, and no other thickness was tried."], "caution": "Some of these results are doubtful; see the notes after them.", "structure": {"cell": {"a": 3.97, "b": 11.835, "c": 5.62}, "sites": [["Cu", "2a", 0, 0, 0], ["Ge", "4d", 0, 0.3362, 0.0214], ["As", "2b", 0, 0.5, 0.2801], ["As", "4d", 0, 0.1598, 0.2534]], "relaxed_in": "r²SCAN", "starting_structure": "a calculated one from the Alexandria database", "slab": {"atoms": 36, "thickness_A": 15.2, "surface_cell": {"a": 3.97, "b": 13.1, "gamma": 90.0}}}, "values": {"mean_surface_energy_J_per_m2": 0.82, "work_function_eV": [4.77, 4.96], "mean_tensile_surface_stress_averaged_over_directions_N_per_m": 2.1, "outer_atoms_move_out_from_slab_middle_A": [{"Cu": -0.73}, {"Cu": -0.83}]}, "ground_state": {"method": "r²SCAN", "program": "dft", "energy_above_hull_meV_per_atom": 6, "magnetic_order": "none"}, "notes_on_the_results": {"notes": ["Relaxing forms new Cu–Ge bonds of 2.50 Å.", "It moves Cu atoms by up to 1.2 Å, so the values are of a face that has rearranged, and may no longer end as it was cut.", "Another cut of this face gives 0.79 J/m², as the mean of its two sides.", "The remaining notes are on the crystal's structure and ground state.", "The crystal lies 6 meV per atom above another structure of this formula, one from Alexandria in space group Cc."]}, "run_times": {"this_property": ["The learned potential PET-OMat, first guess at the structure, which DFT may not use (6 atoms): 9 s on 4 vCPUs (Intel Xeon).", "The learned potential PET-OMat, screening and relaxations of candidate slabs, 3 runs (at most 112 atoms): from 49 s (1 face) to 5.4 min (14 faces) on 16 vCPUs (AMD EPYC), summing to 7.0 min.", "r²SCAN relaxation in a fixed cell, 4 runs (cell with vacuum): from 28 s (18 atoms, 70 k-points, 5 steps) to 88 s (36 atoms, 30 k-points, 6 steps) on 16 vCPUs, summing to 4.2 min.", "r²SCAN single point, 6 runs: from 30 s (18 atoms, 140 k-points, cell with vacuum) to 73 s (36 atoms, 70 k-points, cell with vacuum) on 16 vCPUs (AMD EPYC), summing to 4.7 min.", "r²SCAN single point, 2 runs (6 atoms): 85 s (1,280 k-points) and 2.1 min (1,456 k-points) on 4 vCPUs (AMD EPYC).", "Together these used 4.5 vCPU-hours.", "These runs were for 4 cuts of its faces together."]}}